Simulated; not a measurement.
{"formula": "YOF", "space_group": "R-3m", "property": "a dopant's or impurity's charge states, levels and formation energy", "of": {"defect": "Cd on Y's site"}, "series": ["Guests on Y's site in YOF (R-3m)", "Cd on Y's site in different crystals"], "results": {"r²SCAN": {"method": {"name": "r²SCAN supercell at one k-point, searched from several starting structures in PBEsol, corrected for its size, and set against HSE06's band edges, with the energies of the states that are stable or nearly so from a larger supercell of 132 atoms", "program": "VASP 6.6.1 for the supercells and the alignment of the band edges, and our DFT code for the host's permittivities, gap in HSE06 and competing phases, with our own scripts for the search, the relaxations and the size correction", "known_error": "As it's run here, 23 levels of single acceptors were 0.20 eV from measured ones on average, or 48% of their mean depth, and mostly too deep. It gave no value for 1 more, which may be the harder ones. The tests of the method as it's run here weren't blind: the calculation, and our rules for which values count, were refined after results on those cases had been seen, though nothing was fitted to them. With earlier builds and no larger supercell, a blind test missed our pass mark on 15 acceptors, whose depths were 0.20 eV from measured ones on average (75% of the mean depth), and mostly too large. Formation energies were checked only for 8 interstitial 3d metals in Si, and were 0.43 eV (16%) from measured ones on average, and mostly too low.", "formation_energies": "They are VASP's, all lowered by 0.07 eV, which is our DFT code's difference from it on single points at a charge of −1, each with its own elements. That is because VASP's PAW files here are lighter. At a charge of +2 the shifted energy still lies about 0.14 eV above our DFT code's."}, "values": {"host_band_gap_in_HSE06_eV": 6.64, "stable_charges": [1, 0, -1, -3], "further_charges_may_be_stable": true, "transition_levels": [{"charges": "+1/0", "above_valence_band_eV": 1.11, "below_conduction_band_eV": 5.53}, {"charges": "0/-1", "above_valence_band_eV": 1.24, "below_conduction_band_eV": 5.4}, {"charges": "-1/-3", "above_valence_band_eV": 6.12, "below_conduction_band_eV": 0.52}], "formation_energy_with_fermi_level_at_valence_band_top_eV": {"+1": 1.02, "0": 2.13, "-1": 3.37, "-2": 9.73, "-3": 15.62}, "formation_energy_with_fermi_level_in_mid_gap_eV": 0.05, "growth_for_these_energies": {"favours_the_defect": "most", "chemical_potentials_from_elements_at_0_K_eV": {"Cd": -1.42, "Y": -8.27}, "in_equilibrium_with": ["O₂ gas at 1000 K and 1 bar", "solid CdO from the Materials Project", "solid Y₃O₂F₅ (structure by analogy)"]}, "unpaired_electrons": {"+1": 0, "0": 1, "-1": 0, "-3": 0}, "capture_of_a_carrier": {"charge_before": 0, "captures": "electron", "zero_phonon_line_eV": 5.4, "relaxation_energy_eV": 1.13, "mean_phonon_energy_meV": 48, "huang_rhys_factor": 23.3, "classical_barrier_to_nonradiative_capture_eV": 4.04, "emission_peak_if_radiative_eV": 4.27, "emission_width_at_300_K_eV": 0.64}}, "bader_charges": {"method": "Bader's partition of r²SCAN's density in our DFT code, on VASP's structures and spins, in units of e. They are usually much smaller than formal charges.", "by_the_cell's_charge": {"+2": {"guest": 1.43, "atom_that_it_replaces": 2.29, "nearest_neighbours": [{"element": "O", "count": 4, "mean_charge": -0.91, "in_the_perfect_crystal": -1.44}, {"element": "F", "count": 4, "mean_charge": -0.83, "in_the_perfect_crystal": -0.85}]}, "+1": {"guest": 1.43, "atom_that_it_replaces": 2.29, "nearest_neighbours": [{"element": "O", "count": 3, "mean_charge": -1.16, "in_the_perfect_crystal": -1.44}, {"element": "F", "count": 4, "mean_charge": -0.83, "in_the_perfect_crystal": -0.85}]}, "0": {"guest": 1.42, "atom_that_it_replaces": 2.29, "nearest_neighbours": [{"element": "O", "count": 4, "mean_charge": -1.26, "in_the_perfect_crystal": -1.44}, {"element": "F", "count": 4, "mean_charge": -0.84, "in_the_perfect_crystal": -0.85}]}, "−1": {"guest": 1.38, "atom_that_it_replaces": 2.29, "nearest_neighbours": [{"element": "O", "count": 4, "mean_charge": -1.4, "in_the_perfect_crystal": -1.44}, {"element": "F", "count": 4, "mean_charge": -0.84, "in_the_perfect_crystal": -0.85}]}, "−3": {"guest": 0.18, "atom_that_it_replaces": 2.29, "nearest_neighbours": [{"element": "O", "count": 3, "mean_charge": -1.42, "in_the_perfect_crystal": -1.44}, {"element": "F", "count": 3, "mean_charge": -0.86, "in_the_perfect_crystal": -0.85}]}, "−4": {"guest": -0.09, "atom_that_it_replaces": 2.29, "nearest_neighbours": [{"element": "Y", "count": 1, "mean_charge": 2.04, "in_the_perfect_crystal": 2.29}, {"element": "O", "count": 3, "mean_charge": -1.43, "in_the_perfect_crystal": -1.44}, {"element": "F", "count": 3, "mean_charge": -0.86, "in_the_perfect_crystal": -0.85}]}}}, "second_code": {"method": "Our DFT code repeated the stable states in r²SCAN as single points on VASP's structures and spins, with its own PAW files and its own energies of the elements. It then searched each for a lower electronic state, with the spin free and the atoms held. The structures, the band edges, any change in a larger supercell and any hydrogen-like estimate are taken from the first calculation, so those aren't checked.", "levels_above_valence_band": {"(+1/0)": {"VASP_eV": 1.11, "dft_eV": 1.2, "difference_as_percent_of_the_gap": 1.3}, "(0/−1)": {"VASP_eV": 1.24, "dft_eV": 1.24, "difference_as_percent_of_the_gap": 0.0}, "(−1/−3)": {"VASP_eV": 6.12, "dft_eV": 6.12, "difference_as_percent_of_the_gap": 0.0}}, "formation_energy_from_the_elements_in_mid_gap": {"VASP_eV": 6.97, "dft_eV": 6.9, "difference_as_percent": -1.1}, "search_by_charge": {"+2": "It found no state more than 0.05 eV lower.", "+1": "It found no state more than 0.05 eV lower.", "0": "It found no state more than 0.05 eV lower.", "−1": "It found no state more than 0.05 eV lower.", "−3": "It found no state more than 0.05 eV lower.", "−4": "It found no state more than 0.05 eV lower."}}, "g0w0": {"method": "Our DFT code ran G₀W₀ from r²SCAN, without spin–orbit coupling, on the host's own cell, with a k-mesh of 8×8×4, and on the defect's closed shells, with the supercell's 66 sites and one k-point. A closed shell's quasiparticle gives the level with the atoms held, and our own code corrects that for the cell's size, taking its charge as a point. VASP's energy of the relaxation that follows is added where an electron leaves, and subtracted where one arrives. A level that takes several electrons at once is the mean of its steps. These levels weren't converged in the cell's size or checked against measurements, and a d or f level can depend strongly on the functional from which G₀W₀ starts.", "host's_gap_eV": 7.62, "levels": {"(+1/0)": {"r²SCAN's_level_as_percent_of_HSE06's_gap": 17, "G₀W₀'s_level_above_its_valence_band_eV": 1.88, "as_percent_of_its_gap": 25, "steps": [{"from_charge": 1, "to_charge": 0, "G₀W₀'s_level_with_the_atoms_held_eV": 6.97, "r²SCAN's_relaxation_energy_eV": 5.03, "change_in_a_larger_supercell_eV": -0.06}]}, "(0/−1)": {"r²SCAN's_level_as_percent_of_HSE06's_gap": 19, "no_value_in_G₀W₀": "Some of the charge went to a band."}, "(−1/−3)": {"r²SCAN's_level_as_percent_of_HSE06's_gap": 92, "G₀W₀'s_level_above_its_valence_band_eV": 6.73, "as_percent_of_its_gap": 88, "steps": [{"from_charge": -1, "to_charge": -2, "G₀W₀'s_level_with_the_atoms_held_eV": 7.86, "r²SCAN's_relaxation_energy_eV": 0.67}, {"from_charge": -3, "to_charge": -2, "G₀W₀'s_level_with_the_atoms_held_eV": 3.83, "r²SCAN's_relaxation_energy_eV": 2.35, "change_in_a_larger_supercell_eV": 0.09}]}}}}, "HSE06": {"method": {"name": "HSE06 supercell at one k-point, with the atoms relaxed from where r²SCAN left them after a search in PBEsol, and also from where the other hybrid did, and corrected for its size, with r²SCAN's changes of energy in a larger supercell of 132 atoms", "program": "Our DFT code, after the semilocal runs in VASP 6.6.1, with our own scripts for the search, the relaxations and the size correction", "known_error": "As it's run here, 22 levels of single acceptors were 0.12 eV from measured ones on average, or 29% of their mean depth. It gave no value for 2 more, which may be the harder ones. The tests of the method as it's run here weren't blind: the calculation, and our rules for which values count, were refined after results on those cases had been seen, though nothing was fitted to them."}, "values": {"host_band_gap_eV": 6.64, "stable_charges": [1, -1, -3], "further_charges_may_be_stable": true, "transition_levels": [{"charges": "+1/-1", "above_valence_band_eV": 1.39, "below_conduction_band_eV": 5.25}, {"charges": "-1/-3", "above_valence_band_eV": 6.17, "below_conduction_band_eV": 0.47}]}}, "DD-RSH-CAM": {"method": {"name": "DD-RSH-CAM supercell at one k-point, with the atoms relaxed from where r²SCAN left them after a search in PBEsol, and also from where the other hybrid did, and corrected for its size, with r²SCAN's changes of energy in a larger supercell of 132 atoms", "program": "Our DFT code, after the semilocal runs in VASP 6.6.1, with our own scripts for the search, the relaxations and the size correction", "known_error": "As it's run here, 20 levels of single acceptors were 0.53 eV from measured ones on average, or 122% of their mean depth, and mostly too deep. We count that as a miss. It gave no value for 4 more, which may be the harder ones. The tests of the method as it's run here weren't blind: the calculation, and our rules for which values count, were refined after results on those cases had been seen, though nothing was fitted to them."}, "values": {"host_band_gap_eV": 8.52, "stable_charges": [1, -1, -3], "further_charges_may_be_stable": true, "transition_levels": [{"charges": "+1/-1", "above_valence_band_eV": 2.69, "below_conduction_band_eV": 5.84}, {"charges": "-1/-3", "above_valence_band_eV": 7.43, "below_conduction_band_eV": 1.09}]}}}, "agreement": "The functionals r²SCAN, HSE06 and DD-RSH-CAM agree that this defect can turn positive (a donor level) or negative (an acceptor level), but not on its charges: in r²SCAN it is stable at a charge of +1, 0, −1 and −3; in HSE06 and DD-RSH-CAM at +1, −1 and −3. A level counts here however deep it is, and needn't dope the crystal. Further charges may be stable in each. Of the levels that can be compared, (+1/−1) differs most: HSE06 and DD-RSH-CAM put it 21% and 32% of the way up their gaps, and differ by 11% of the gap. These results aren't independent: the hybrids start from r²SCAN's structures and spins, or from each other's, and try no other charge, and r²SCAN takes HSE06's band edges. At a charge of +3 their spins differ, with a net moment of 0 μB in r²SCAN, 2 μB in HSE06 and 2 μB in DD-RSH-CAM.", "formation_energy_from_the_elements_in_mid_gap": {"about": "The guest comes from its element at 0 K, and any atom that it replaces returns to its own, so no compound limits their chemical potentials. The Fermi level is in the middle of HSE06's gap, and each method has its own lowest charge there. The elements have r²SCAN's structures and magnetic orders in each method, but for weak moments and moves worth under 0.05 eV, and any change that r²SCAN found in a larger supercell is added in each. Unless it's noted otherwise, the r²SCAN and rev-vdW-DF2 values are VASP's, shifted by our DFT code's difference from it on single points in r²SCAN. The HSE06 value comes from the same code and supercells as its levels, with no dispersion forces. The rev-vdW-DF2 value comes from single points in VASP on r²SCAN's structures and spins, at each charge within 0.5 eV of the lowest in r²SCAN. HSE06's and rev-vdW-DF2's formation energies haven't been checked against measurements. HSE06's value rests on elemental Y, and a hybrid is poorly suited to a metal with partly filled d bands.", "r²SCAN": {"program": "VASP, shifted towards our DFT code", "charge": -1, "energy_eV": 6.9}, "HSE06": {"program": "our DFT code", "charge": -1, "energy_eV": 7.03, "by_charge_with_fermi_level_at_valence_band_top_eV": {"+1": 7.57, "−1": 10.35, "−3": 22.69}}, "rev-vdW-DF2": {"program": "VASP, shifted towards our DFT code", "charge": -1, "energy_eV": 6.77}, "agreement": {"on_the_sign": "they agree", "spread_eV": 0.26, "spread_as_percent_of_the_mean_size": 4}}, "explaining_quantities": {"about": "These are for the first supercell, and the charges that came out stable, except those whose energy is only an estimate. Each functional relaxes from the last one's structure, and stops once it's predicted to gain under 8 meV more (16 in r²SCAN, after its first step), so distances may be a few hundredths of an Å off its own minimum, or still the last one's. One k-point can split bonds that should be equal, by as much as 6% for a soft centre in a narrow gap, and so a splitting of that size doesn't show a real distortion. A guest's move off its site may be false too. Orbitals are Kohn–Sham ones at the supercell's one k-point, which misses the band edges, and count from that functional's own valence-band top with no correction for the cell's charge, so they aren't transition levels. The nearest atoms needn't all be bonded.", "host_band_edges_on_r²SCAN's_structure_with_the_mean_potentials_aligned": {"r²SCAN": {"valence_band_top_eV": 0.0, "conduction_band_bottom_eV": 5.5}, "HSE06": {"valence_band_top_eV": -0.74, "conduction_band_bottom_eV": 5.89}}, "host_static_permittivity_in_r²SCAN_principal_values": [11.8, 12.6, 12.6], "r²SCAN": {"moments_and_shares": "within VASP's atomic spheres", "nearest_atoms_of_the_replaced_atom_Å": {"O": [2.26, 2.26, 2.26, 2.27], "F": [2.42, 2.43, 2.43, 2.43]}, "by_charge": {"+2": {"is_settled": false, "nearest_atoms_Å": {"F": [2.2, 2.26, 2.48, 2.52], "O": [2.23, 2.23, 2.25, 2.73]}, "guest_off_its_site_Å": 0.52, "largest_move_of_a_host_atom_Å": 1.25, "the_cell's_moment_μB": 1, "moment_on_the_guest_μB": 0.0, "highest_filled_orbital": {"eV": 0.0, "percent_on_the_guest": 0}, "lowest_empty_orbital": {"eV": 0.44, "percent_on_the_guest": 0}}, "+1": {"nearest_atoms_Å": {"O": [2.14, 2.26, 2.27, 2.73], "F": [2.23, 2.28, 2.53, 2.56]}, "guest_off_its_site_Å": 0.44, "largest_move_of_a_host_atom_Å": 1.31, "the_cell's_moment_μB": 0, "highest_filled_orbital": {"eV": 0.31, "percent_on_the_guest": 1}, "lowest_empty_orbital": {"eV": 4.79, "percent_on_the_guest": 1}}, "0": {"nearest_atoms_Å": {"O": [2.27, 2.27, 2.27, 2.32], "F": [2.37, 2.53, 2.55, 2.56]}, "guest_off_its_site_Å": 0.03, "largest_move_of_a_host_atom_Å": 0.13, "the_cell's_moment_μB": 1, "moment_on_the_guest_μB": 0.03, "highest_filled_orbital": {"eV": -0.03, "percent_on_the_guest": 1}, "lowest_empty_orbital": {"eV": 0.64, "percent_on_the_guest": 6}}, "-1": {"no_atom_moved_in_this_functional": true, "nearest_atoms_Å": {"O": [2.28, 2.28, 2.28, 2.39], "F": [2.52, 2.59, 2.6, 2.6]}, "guest_off_its_site_Å": 0.06, "largest_move_of_a_host_atom_Å": 0.18, "the_cell's_moment_μB": 0, "highest_filled_orbital": {"eV": 0.21, "percent_on_the_guest": 7}, "lowest_empty_orbital": {"eV": 5.54, "percent_on_the_guest": 35}}, "-3": {"nearest_atoms_Å": {"O": [2.49, 2.49, 2.52], "F": [2.72, 2.77, 2.79, 3.13], "Y": [3.18]}, "guest_off_its_site_Å": 0.5, "largest_move_of_a_host_atom_Å": 1.7, "the_cell's_moment_μB": 0, "highest_filled_orbital": {"eV": 2.72, "percent_on_the_guest": 37}, "lowest_empty_orbital": {"eV": 5.32, "percent_on_the_guest": 5}}, "-4": {"is_settled": false, "nearest_atoms_Å": {"O": [2.51, 2.61, 2.61], "F": [2.75, 2.84, 2.85, 3.2], "Y": [3.01]}, "guest_off_its_site_Å": 0.58, "largest_move_of_a_host_atom_Å": 1.61, "the_cell's_moment_μB": 1, "moment_on_the_guest_μB": 0.02, "highest_filled_orbital": {"eV": 4.48, "percent_on_the_guest": 8}, "lowest_empty_orbital": {"eV": 5.35, "percent_on_the_guest": 6}}}}, "HSE06": {"moments_and_shares": "Hirshfeld's and Voronoi's, in our DFT code", "nearest_atoms_of_the_replaced_atom_Å": {"O": [2.26, 2.26, 2.26, 2.26], "F": [2.43, 2.43, 2.43, 2.43]}, "by_charge": {"+2": {"is_settled": false, "nearest_atoms_Å": {"F": [2.21, 2.24, 2.5, 2.54], "O": [2.23, 2.23, 2.24, 2.69]}, "guest_off_its_site_Å": 0.54, "largest_move_of_a_host_atom_Å": 1.25, "the_cell's_moment_μB": 1, "moment_on_the_guest_μB": 0.01, "highest_filled_orbital": {"eV": 0.01, "percent_on_the_guest": 0}, "lowest_empty_orbital": {"eV": 2.33, "percent_on_the_guest": 0}}, "+1": {"nearest_atoms_Å": {"O": [2.14, 2.25, 2.27, 2.71], "F": [2.24, 2.28, 2.53, 2.56]}, "guest_off_its_site_Å": 0.44, "largest_move_of_a_host_atom_Å": 1.31, "the_cell's_moment_μB": 0, "highest_filled_orbital": {"eV": 0.33, "percent_on_the_guest": 1}, "lowest_empty_orbital": {"eV": 6.52, "percent_on_the_guest": 3}}, "-1": {"no_atom_moved_in_this_functional": true, "nearest_atoms_Å": {"O": [2.28, 2.28, 2.28, 2.38], "F": [2.53, 2.59, 2.6, 2.6]}, "guest_off_its_site_Å": 0.06, "largest_move_of_a_host_atom_Å": 0.18, "the_cell's_moment_μB": 0, "highest_filled_orbital": {"eV": 0.22, "percent_on_the_guest": 6}, "lowest_empty_orbital": {"eV": 6.69, "percent_on_the_guest": 25}}, "-3": {"nearest_atoms_Å": {"O": [2.46, 2.48, 2.51], "F": [2.73, 2.78, 2.81, 3.1], "Y": [3.2]}, "guest_off_its_site_Å": 0.46, "largest_move_of_a_host_atom_Å": 1.7, "the_cell's_moment_μB": 0, "highest_filled_orbital": {"eV": 3.25, "percent_on_the_guest": 41}, "lowest_empty_orbital": {"eV": 6.37, "percent_on_the_guest": 11}}, "-4": {"is_settled": false, "nearest_atoms_Å": {"O": [2.48, 2.61, 2.61], "F": [2.76, 2.86, 2.86, 3.19], "Y": [3.01]}, "guest_off_its_site_Å": 0.57, "largest_move_of_a_host_atom_Å": 1.62, "the_cell's_moment_μB": 1, "moment_on_the_guest_μB": 0.1, "highest_filled_orbital": {"eV": 5.04, "percent_on_the_guest": 14}, "lowest_empty_orbital": {"eV": 6.38, "percent_on_the_guest": 12}}}}, "DD-RSH-CAM": {"moments_and_shares": "Hirshfeld's and Voronoi's, in our DFT code", "nearest_atoms_of_the_replaced_atom_Å": {"O": [2.26, 2.26, 2.26, 2.26], "F": [2.43, 2.43, 2.43, 2.43]}, "by_charge": {"+3": {"is_settled": false, "nearest_atoms_Å": {"F": [2.16, 2.17, 2.56, 2.73], "O": [2.19, 2.2, 2.31, 2.7]}, "guest_off_its_site_Å": 0.72, "largest_move_of_a_host_atom_Å": 1.22, "the_cell's_moment_μB": 2, "moment_on_the_guest_μB": 0.01, "highest_filled_orbital": {"eV": -0.02, "percent_on_the_guest": 0}, "lowest_empty_orbital": {"eV": 3.95, "percent_on_the_guest": 2}}, "+2": {"is_settled": false, "nearest_atoms_Å": {"F": [2.2, 2.22, 2.51, 2.55], "O": [2.23, 2.24, 2.25, 2.71]}, "guest_off_its_site_Å": 0.54, "largest_move_of_a_host_atom_Å": 1.29, "the_cell's_moment_μB": 1, "moment_on_the_guest_μB": 0.0, "highest_filled_orbital": {"eV": 0.0, "percent_on_the_guest": 0}, "lowest_empty_orbital": {"eV": 5.0, "percent_on_the_guest": 0}}, "+1": {"nearest_atoms_Å": {"O": [2.13, 2.25, 2.27, 2.7], "F": [2.24, 2.27, 2.55, 2.58]}, "guest_off_its_site_Å": 0.43, "largest_move_of_a_host_atom_Å": 1.34, "the_cell's_moment_μB": 0, "highest_filled_orbital": {"eV": 0.18, "percent_on_the_guest": 1}, "lowest_empty_orbital": {"eV": 8.61, "percent_on_the_guest": 4}}, "-1": {"no_atom_moved_in_this_functional": true, "nearest_atoms_Å": {"O": [2.28, 2.28, 2.28, 2.37], "F": [2.53, 2.59, 2.6, 2.6]}, "guest_off_its_site_Å": 0.06, "largest_move_of_a_host_atom_Å": 0.18, "the_cell's_moment_μB": 0, "highest_filled_orbital": {"eV": 0.24, "percent_on_the_guest": 5}, "lowest_empty_orbital": {"eV": 8.62, "percent_on_the_guest": 21}}, "-3": {"nearest_atoms_Å": {"O": [2.46, 2.47, 2.49], "F": [2.76, 2.81, 2.83, 3.08], "Y": [3.23]}, "guest_off_its_site_Å": 0.41, "largest_move_of_a_host_atom_Å": 1.69, "the_cell's_moment_μB": 0, "highest_filled_orbital": {"eV": 3.85, "percent_on_the_guest": 42}, "lowest_empty_orbital": {"eV": 8.16, "percent_on_the_guest": 11}}, "-4": {"is_settled": false, "nearest_atoms_Å": {"O": [2.47, 2.6, 2.6], "F": [2.79, 2.89, 2.9, 3.17], "Y": [3.04]}, "guest_off_its_site_Å": 0.52, "largest_move_of_a_host_atom_Å": 1.61, "the_cell's_moment_μB": 1, "moment_on_the_guest_μB": 0.1, "highest_filled_orbital": {"eV": 5.69, "percent_on_the_guest": 15}, "lowest_empty_orbital": {"eV": 8.2, "percent_on_the_guest": 12}}, "-5": {"is_settled": false, "nearest_atoms_Å": {"O": [2.63, 2.69, 2.75], "F": [2.83, 2.87, 2.87, 3.27], "Y": [3.06, 3.19, 3.25]}, "guest_off_its_site_Å": 0.61, "largest_move_of_a_host_atom_Å": 1.66, "the_cell's_moment_μB": 2, "moment_on_the_guest_μB": 0.24, "highest_filled_orbital": {"eV": 6.07, "percent_on_the_guest": 14}, "lowest_empty_orbital": {"eV": 8.23, "percent_on_the_guest": 13}}}}}, "structure": {"host": {"relaxed_in": "r²SCAN", "relaxed_by": "our DFT code", "cell": {"a": 3.796, "c": 18.899}, "sites": [["Y", "6c", 0, 0, 0.2415], ["O", "6c", 0, 0, 0.1213], ["F", "6c", 0, 0, 0.3695]], "starting_structure": "a measured one from the Crystallography Open Database"}, "defect_in_r²SCAN": {"supercell_vectors_Å": [[7.592, -6.575, 0.0], [-7.592, -2.192, 6.3], [-1.898, -7.671, -6.3]], "the_16_nearest_atoms_from_the_guest_by_charge_Å": {"+2, not settled": [["F", -0.26, 0.2, 2.18], ["O", -1.31, 0.77, -1.64], ["O", 1.61, 1.23, -0.95], ["O", -0.25, -2.01, -0.97], ["F", 1.81, -1.03, 0.86], ["F", -2.25, -0.81, 0.66], ["F", -0.43, 2.4, 0.64], ["O", -0.52, 0.31, -2.66], ["Y", 1.61, -3.1, -0.4], ["Y", 3.52, 0.22, -0.36], ["Y", 1.65, -0.87, 3.16], ["Y", 1.56, 3.43, -0.36], ["Y", -2.19, -3.07, -0.36], ["Y", 1.71, 1.36, -3.18], ["Y", -2.15, -0.91, 3.08], ["Y", -0.31, -2.15, -3.21]], "+1": [["O", -1.23, 0.73, -1.6], ["F", -0.23, 0.18, 2.21], ["O", 1.69, 1.23, -0.85], ["O", -0.22, -2.08, -0.88], ["F", 1.81, -1.06, 0.91], ["F", -2.25, -0.87, 0.75], ["F", -0.37, 2.42, 0.74], ["O", -0.35, 0.21, -2.69], ["Y", 1.64, -3.12, -0.34], ["Y", 3.56, 0.19, -0.3], ["Y", 1.68, -0.89, 3.21], ["Y", 1.67, 1.3, -3.09], ["Y", -0.28, -2.09, -3.12], ["Y", 1.61, 3.41, -0.28], ["Y", -2.15, -3.1, -0.3], ["Y", -2.13, -0.93, 3.14]], "0": [["O", -1.89, 1.1, -0.6], ["O", 1.89, 1.1, -0.6], ["O", -0.01, -2.19, -0.6], ["O", -0.01, 0.01, -2.32], ["F", -0.01, 0.01, 2.37], ["F", 1.99, -1.14, 1.07], ["F", -2.01, -1.14, 1.07], ["F", 0.0, 2.32, 1.08], ["Y", -0.01, -2.27, -2.85], ["Y", 1.96, 1.15, -2.85], ["Y", -1.98, 1.14, -2.86], ["Y", 1.91, -3.27, -0.01], ["Y", 3.79, 0.0, -0.02], ["Y", 1.87, 3.29, -0.02], ["Y", -1.92, -3.27, -0.01], ["Y", -3.79, 0.0, -0.02]], "-1": [["O", -1.93, 1.11, -0.49], ["O", 0.0, -2.22, -0.5], ["O", 1.93, 1.11, -0.49], ["O", 0.0, 0.0, -2.39], ["F", -0.01, 0.01, 2.52], ["F", 2.0, -1.15, 1.18], ["F", 0.0, 2.32, 1.18], ["F", -2.01, -1.16, 1.18], ["Y", -1.89, 1.09, -2.76], ["Y", 1.89, 1.09, -2.76], ["Y", 0.0, -2.18, -2.77], ["Y", 1.9, -3.26, 0.07], ["Y", 1.88, 3.27, 0.08], ["Y", -3.78, 0.0, 0.07], ["Y", -1.89, -3.27, 0.05], ["Y", 3.78, 0.0, 0.06]], "-3": [["O", -0.35, -0.24, -2.45], ["O", -2.31, 0.88, -0.36], ["O", -0.38, -2.46, -0.39], ["F", 1.78, -1.49, 1.41], ["F", -0.43, 2.32, 1.44], ["F", -0.41, -0.2, 2.75], ["F", -2.43, -1.42, 1.36], ["Y", 1.61, 0.92, -2.58], ["Y", 1.54, 3.0, 0.18], ["Y", 3.41, -0.2, 0.15], ["O", 2.91, 1.65, -0.89], ["Y", -2.24, 0.84, -2.61], ["Y", -0.37, -2.43, -2.61], ["Y", -2.27, 3.03, 0.2], ["Y", 1.52, -3.48, 0.22], ["O", 1.36, 3.12, -2.11]], "-4, not settled": [["O", -0.49, -0.3, -2.44], ["O", -2.45, 0.86, -0.3], ["O", -0.47, -2.55, -0.31], ["F", 1.76, -1.5, 1.49], ["F", -0.44, -0.2, 2.8], ["F", -0.49, 2.35, 1.54], ["Y", 1.54, 0.83, -2.45], ["F", -2.49, -1.44, 1.41], ["O", 2.79, 1.58, -0.78], ["Y", 1.46, 2.98, 0.22], ["Y", 3.34, -0.28, 0.16], ["Y", -2.31, 0.83, -2.54], ["Y", -0.4, -2.45, -2.53], ["Y", 1.47, -3.47, 0.26], ["Y", -2.3, 2.99, 0.25], ["O", 1.36, 3.15, -2.08]]}}}, "notes": {"on all the methods": ["Charges from +3 to −5 were calculated, in a supercell of 66 atoms whose images lie 10.0 Å apart. There, at one mean-value k-point, away from Γ, VASP relaxed 146 defect structures with PBEsol, and then, with r²SCAN, the best at each charge that the defect held. A relaxation stops, often at its first step in the second functional, once it is predicted to gain under 4 meV more in the first or 8 meV in the second (16 after its first step), and that gain is counted. One that runs out of steps may have up to 50 meV left. The size correction (after Kumagai and Oba) uses a static permittivity of 11.8 to 12.6 by axis. Of the structures in PBEsol, 80 began from random distortions, at charges of +2, +1, 0, −1, −2, −3, −4 and −5, and 26 of these came to no usable end. Where PBEsol left other forms near the best there, the lowest few were relaxed in r²SCAN too. Last, ten in PBEsol began from the best structure of a nearby charge, which led to a lower state at a charge of −3. That stage, with its finds carried to nearby charges, lowered the first supercell's own state by 0.52 eV at −3. Since the first supercell's size can decide between close structures, one more of them, at a charge of +1, was relaxed in r²SCAN in a larger one too. No clearly lower state came of that.", "This Cd has no valence electron left to give once the defect's charge is −1, so at +1 the further holes are on the host's atoms.", "Only the nearest neighbours are listed, so longer bonds may be left out.", "Every value leaves out spin–orbit coupling, which in r²SCAN hardly changes the host's gap.", "The host was relaxed with its symmetry kept. On a coarser k-mesh that both codes took, VASP's gap with the supercell's PAW files differs from our DFT code's in HSE06 by −0.002 eV (+0.0%), and in DD-RSH-CAM by +0.013 eV (+0.2%).", "DD-RSH-CAM's share of exact exchange comes from the electronic permittivity in r²SCAN, and wasn't made self-consistent. Fitted to the screening in the random-phase approximation on r²SCAN's bands, its inverse range is 1.47 Å⁻¹.", "The search can still miss a lower structure. In 91 settled defects of a random sample, twelve further random starting structures at each charge that they held lowered the least energy at some Fermi level by over 0.1 eV in 11, in r²SCAN's first supercell. The median of those falls was 0.4 eV (17% of the gap), and the largest 1.9 eV. Counting unstable charges too, 27 of 424 states fell by over 0.1 eV. This record's values include no such further random structures.", "To scale any error here, 0.1 eV is 1.5% of this crystal's gap in HSE06. The tests and other runs of ours that the methods' notes cite mostly used earlier builds of the programs."], "on r²SCAN": ["Aligned by the mean electrostatic potential, HSE06's valence-band top lies 0.74 eV below r²SCAN's, and its conduction-band bottom 0.39 eV above r²SCAN's, whose gap is 5.50 eV with the supercell's settings. Unless it is said below, a deep level stays put while those edges move, so its depth changes by that edge's shift.", "With r²SCAN, VASP also relaxed the states that are stable or nearly so in a larger supercell, of 132 atoms whose images lie 12.8 Å apart, and corrected them likewise. That changed their energies by +0.14 eV at +2, +0.06 eV at +1, 0.00 eV at 0, 0.00 eV at −1, 0.00 eV at −2, +0.09 eV at −3 and +0.15 eV at −4. The results include those changes, while the structures and the relaxation that follows a capture are the first cell's. Any other charge takes the change of the nearest one that was repeated. Counting from the valence-band top, the first cell alone gave (+2/+1) at 0.75 eV; (+1/0) at 1.17 eV; (0/−1) at 1.24 eV; (−1/−3) at 6.08 eV; (−3/−4) at 6.58 eV. Not all of that is settled.", "The level (−1/−3) takes more than one electron at once (negative U), and there the charge −2 lies 0.24 eV higher.", "At a charge of −1, it has 4 O at 2.28 to 2.39 Å and 4 F at 2.52 to 2.60 Å, where Y had 4 O at 2.26 Å and 4 F at 2.43 Å. At a charge of 0, with one unpaired electron and 60% of the atoms' spin on one O, it has 4 O at 2.27 to 2.32 Å and 4 F at 2.37 to 2.56 Å, where Y had 4 O at 2.26 Å and 4 F at 2.43 Å. At a charge of +1, it has 3 O at 2.14 to 2.27 Å and 4 F at 2.23 to 2.56 Å, where Y had 4 O at 2.26 Å and 4 F at 2.43 Å (of which 1 O is now 2.73 Å away), and lies 0.4 Å off the site, and one O atom has moved 1.3 Å off its site, and two O have formed a bond of 1.50 Å. At a charge of −3, it has 3 O at 2.49 to 2.52 Å and 3 F at 2.72 to 2.79 Å, where Y had 4 O at 2.26 Å and 4 F at 2.43 Å (of which 1 O is now 3.46 Å away and 1 F is now 3.13 Å away), and lies 0.5 Å off the site, and one O atom has moved 1.7 Å away from the defect's site. At a charge of +2, with one unpaired electron and 83% of the atoms' spin on two O, it has 4 F at 2.20 to 2.52 Å and 4 O at 2.23 to 2.73 Å, where Y had 4 O at 2.26 Å and 4 F at 2.43 Å, and lies 0.5 Å off the site, and one O atom has moved 1.3 Å off its site, and two O have formed a bond of 1.37 Å.", "At a charge of 0 the defect can capture an electron from the conduction-band bottom, which frees 5.40 eV. The atoms then move, by 2.3 amu^½ Å in mass-weighted distance, and give 1.13 eV to phonons, so the emission peaks at 4.27 eV. Of that relaxation, 0.44 eV is the correction for the cell's size, mostly for the ions' polarisation beyond it. The motion and its forces are only those within the cell. By the forces that set off that motion, the phonons' mean energy is 48 meV, and so the Huang–Rhys factor is 23. That makes the band 0.55 eV wide at half its height in the cold, and 0.64 eV at 300 K. The two states' parabolas cross 4.0 eV up, which is the classical barrier to capture without light. Any error in HSE06's gap passes into these energies. Stiff modes rule the phonons' mean energy, so the Huang–Rhys factor is a lower bound. The electron is taken from its band's edge, though by this method it first traps itself in this crystal, by perhaps 0.66 eV, which would lower the zero-phonon line by as much. In our tests of an earlier version of this method in GaN, emission peaks were 0.15 to 0.9 eV too low, or 4 to 26% of its gap.", "At a charge of +2 the last hole lies on the host, is repelled by the defect, and is bound by less than the valence-band top moves from r²SCAN to HSE06, so that charge isn't counted. At a charge of −4 the last electron lies on the host, is repelled by the defect, and is bound by less than the conduction-band bottom moves from r²SCAN to HSE06, so that charge isn't counted. Whether a charge more positive than +1 is stable isn't known, since that turns on an energy that this method can't give. Whether a charge more negative than −3 is stable isn't known, since that turns on an energy that this method can't give.", "These numbers aren't settled, and are only for information. With the Fermi level at the valence-band top, the formation energy came out at 1.77 eV at a charge of +3, 0.36 eV at +2, 22.25 eV at −4 and 29.23 eV at −5. Counted from the valence-band top, the runs put the level (+2/+1) at 0.66 eV and the level (−3/−4) at 6.64 eV.", "F₂ and O₂ are taken as no richer than at 1000 K and 1 bar, and all else is at 0 K. With the Fermi level less than 3.27 eV below the conduction-band bottom its energy is below zero, so it would form until it had pushed the Fermi level back.", "By this method, the last hole at a charge of +1 is bound hardly more deeply, if at all, than one that traps itself in the perfect crystal, which gains 0.97 eV with its self-interaction avoided. So it may belong or pass to the host, and that charge may not be stable. By this method, the last electron at a charge of −3 is bound hardly more deeply, if at all, than one that traps itself in the perfect crystal, which gains perhaps 0.66 eV with its self-interaction avoided. So it may belong or pass to the host, and that charge may not be stable. The charge 0 is stable by only 0.07 eV, which is within this method's error, so it may not be stable at all. HSE06 often makes so wide a gap too narrow, by a few tenths of an eV or, in the widest, by over 2 eV, so levels may lie further from one edge or both than is given, and one just inside the true gap may be missed. The edges' error also passes into the formation energies of charged states, and of those with a shallow or localised carrier.", "The chemical potentials rest on energies at 0 K in r²SCAN, by our DFT code, of the elements, the host and any competing phases, each relaxed within its symmetry and searched for lower magnetic states in small cells. Those phases were picked from lists of known and predicted crystals by earlier calculations and learned potentials' estimates, so one may have been missed. Unmeasured cells that seem to be only the host with a little of the guest weren't counted.", "The potentials depend on a compound of which our lists have no measured structure. If it isn't really so stable, the defect would usually cost less.", "Between the charges +2 and +1 this Cd's Bader charge changes by only 0.01 e, so the carriers that make that difference probably lie mostly on the host's atoms.", "Between the charges +1 and 0 this Cd's Bader charge changes by only 0.01 e, so the carriers that make that difference probably lie mostly on the host's atoms.", "Between the charges 0 and −1 this Cd's Bader charge changes by only 0.04 e, so the carriers that make that difference probably lie mostly on the host's atoms."], "on HSE06": ["Our DFT code then relaxed the perfect cell and eleven of the defect's structures in HSE06, on the same lattice. The perfect cell's atoms moved by up to 0.01 Å, which gained 0.02 eV, and the defect's structures were given the same moves beforehand. The valence-band top and the gap of 6.64 eV are HSE06's by our DFT code for the crystal's own cell, whose atoms were relaxed likewise, but on a k-mesh and with its symmetry kept. That hardly changed the gap.", "A charge of +2 or −4 isn't counted, since in r²SCAN the last carrier at +2 and −4 lies on the host, and is repelled by the defect.", "At each structure's end our DFT code searched for a lower electronic state, with the net spin free. The atoms were held in that search, so it can miss a state that is lower only once they have moved. For the states that count it found none more than 0.03 eV lower.", "At a charge of +3 the defect was also relaxed from the structure and spin that it has in DD-RSH-CAM, which gave the state that counts, whose gain on relaxing is from there.", "With r²SCAN, VASP also relaxed the states that are stable or nearly so in a larger supercell, of 132 atoms whose images lie 12.8 Å apart, and corrected them likewise. That changed their energies by +0.14 eV at +2, +0.06 eV at +1, 0.00 eV at 0, 0.00 eV at −1, 0.00 eV at −2, +0.09 eV at −3 and +0.15 eV at −4. HSE06 wasn't run in that cell, and its energies at those charges are given the same changes. Any other charge takes the change of the nearest one that was repeated.", "As the Fermi level rises through the gap, the defect's charge seems to go from +2 to +1, then −1, then −3, then −4. (+2/+1) isn't settled, and came out 0.78 eV above the valence-band top and 5.86 eV below the conduction-band bottom. (+1/−1) lies 1.39 eV above the valence-band top and 5.25 eV below the conduction-band bottom. It takes more than one electron at once (negative U), and there the charge 0 lies 0.24 eV higher. (−1/−3) lies 6.17 eV above the valence-band top and 0.47 eV below the conduction-band bottom. It takes more than one electron at once (negative U), and there the charge −2 lies 0.20 eV higher. (−3/−4) isn't settled, and came out 6.62 eV above the valence-band top and 0.01 eV below the conduction-band bottom.", "Counting from the valence-band top, the study from r²SCAN's energies, in the same gap, has (+2/+1) at 0.66 eV; (+1/0) at 1.11 eV; (0/−1) at 1.24 eV; (−1/−3) at 6.12 eV; (−3/−4) at 6.64 eV. Not all of that study's levels are settled.", "At a charge of −1, it has 4 O at 2.28 to 2.38 Å and 4 F at 2.53 to 2.60 Å, where Y had 4 O at 2.26 Å and 4 F at 2.43 Å. At a charge of +1, it has 3 O at 2.14 to 2.27 Å and 4 F at 2.24 to 2.56 Å, where Y had 4 O at 2.26 Å and 4 F at 2.43 Å (of which 1 O is now 2.71 Å away), and lies 0.4 Å off the site, and one O atom has moved 1.3 Å off its site, and two O have formed a bond of 1.48 Å. At a charge of −3, it has 3 O at 2.46 to 2.51 Å and 3 F at 2.73 to 2.81 Å, where Y had 4 O at 2.26 Å and 4 F at 2.43 Å (of which 1 O is now 3.50 Å away and 1 F is now 3.10 Å away), and lies 0.5 Å off the site, and one O atom has moved 1.7 Å away from the defect's site. At a charge of +2, with one unpaired electron and 91% of the atoms' spin on two O, it has 4 F at 2.21 to 2.54 Å and 4 O at 2.23 to 2.69 Å, where Y had 4 O at 2.26 Å and 4 F at 2.43 Å, and lies 0.5 Å off the site, and one O atom has moved 1.2 Å off its site, and two O have formed a bond of 1.30 Å. At a charge of −4, with one unpaired electron and 50% of the atoms' spin on two Y and one Cd, it has 3 O at 2.48 to 2.61 Å, 3 F at 2.76 to 2.86 Å and 1 Y at 3.01 Å, where Y had 4 O at 2.26 Å and 4 F at 2.43 Å (of which 1 O is now 3.33 Å away and 1 F is now 3.19 Å away), and lies 0.6 Å off the site, and one O atom has moved 1.6 Å away from the defect's site.", "The defect's own relaxation in HSE06 gained 0.08 eV at +3, 0.09 eV at +2, 0.01 eV at +1, 0.04 eV at 0, 0.00 eV at −1, 0.01 eV at −2, 0.01 eV at −3, 0.01 eV at −4 and 0.02 eV at −5.", "The following capture's numbers are only for information, and aren't settled, since one of its two states isn't counted as stable. At a charge of 0 the defect can capture an electron from the conduction-band bottom, which frees 5.48 eV. The atoms then move, by 2.6 amu^½ Å in mass-weighted distance, and give 1.35 eV to phonons, so the emission peaks at 4.13 eV. Of that relaxation, 0.44 eV is the correction for the cell's size, mostly for the ions' polarisation beyond it. The motion and its forces are only those within the cell. By the forces that set off that motion, the phonons' mean energy is 46 meV, and so the Huang–Rhys factor is 29. That makes the band 0.59 eV wide at half its height in the cold, and 0.70 eV at 300 K. The two states' parabolas cross 3.2 eV up, which is the classical barrier to capture without light. Any error in HSE06's gap passes into these energies. This capture is at the level (0/−1), 1.16 eV above the valence-band top and 5.48 eV below the conduction-band bottom. That isn't among the levels above, since the state at a charge of 0 misses being stable by 0.24 eV where it comes nearest. In that state, with one unpaired electron and 74% of the atoms' spin on one O, it has 4 O at 2.26 to 2.43 Å and 4 F at 2.40 to 2.56 Å, where Y had 4 O at 2.26 Å and 4 F at 2.43 Å.", "That near the conduction-band bottom, and at so high a charge, (−3/−4) may not lie in the gap at all, given the error of the correction for the cell's size.", "In the study in r²SCAN, the last electron at a charge of −3 is bound hardly more deeply, if at all, than one that traps itself in the perfect crystal, which gains perhaps 0.66 eV with its self-interaction avoided. So it may belong or pass to the host, and that charge may not be stable. HSE06 often makes so wide a gap too narrow, by a few tenths of an eV or, in the widest, by over 2 eV, so levels may lie further from one edge or both than is given, and one just inside the true gap may be missed.", "The search can miss holes that are trapped on separate anions, and the hybrid was given a further start for them only where its notes say so, on one choice of atoms. So a state with several holes may lie lower than any here, by some tenths of an eV or more, which would move or add levels on the valence band's side."], "on DD-RSH-CAM": ["Our DFT code then relaxed the perfect cell and eleven of the defect's structures in DD-RSH-CAM, on the same lattice. The perfect cell's atoms moved by up to 0.01 Å, which gained 0.02 eV, and the defect's structures were given the same moves beforehand. The valence-band top and the gap of 8.52 eV are DD-RSH-CAM's by our DFT code for the crystal's own cell, whose atoms were relaxed likewise, but on a k-mesh and with its symmetry kept. That hardly changed the gap. DD-RSH-CAM's share of exact exchange falls from 100% at short range to 31% at long range, which is the inverse of the crystal's electronic permittivity, and is half way between at 0.3 Å.", "A charge of +3 isn't counted, since its last carriers may belong to the host, and stay near the defect only in so small a cell. But it may be a real state of the defect.", "A charge of +2, −4 or −5 isn't counted, since in r²SCAN the last carrier at +2 and −4 lies on the host, and is repelled by the defect.", "At each structure's end our DFT code searched for a lower electronic state, with the net spin free. The atoms were held in that search, so it can miss a state that is lower only once they have moved. At a charge of +3 the state that counts is that search's, with two unpaired electrons, and lies 1.25 eV below the state with no net spin from which the search began, which is part of its gain on relaxing.", "At a charge of +3 the defect was also relaxed from the structure and spin that it has in HSE06, which gave no clearly lower state that it holds tightly.", "With r²SCAN, VASP also relaxed the states that are stable or nearly so in a larger supercell, of 132 atoms whose images lie 12.8 Å apart, and corrected them likewise. That changed their energies by +0.14 eV at +2, +0.06 eV at +1, 0.00 eV at 0, 0.00 eV at −1, 0.00 eV at −2, +0.09 eV at −3 and +0.15 eV at −4. DD-RSH-CAM wasn't run in that cell, and its energies at those charges are given the same changes. Any other charge takes the change of the nearest one that was repeated.", "As the Fermi level rises through the gap, the defect's charge seems to go from +3 to +2, then +1, then −1, then −3, then −4, then −5. (+3/+2) isn't settled, and came out 0.92 eV above the valence-band top and 7.60 eV below the conduction-band bottom. (+2/+1) isn't settled, and came out 2.12 eV above the valence-band top and 6.40 eV below the conduction-band bottom. (+1/−1) lies 2.69 eV above the valence-band top and 5.84 eV below the conduction-band bottom. It takes more than one electron at once, but there the charge 0 lies 0.10 eV higher, so near that a negative U isn't shown. (−1/−3) lies 7.43 eV above the valence-band top and 1.09 eV below the conduction-band bottom. It takes more than one electron at once (negative U), and there the charge −2 lies 0.20 eV higher. (−3/−4) isn't settled, and came out 7.86 eV above the valence-band top and 0.66 eV below the conduction-band bottom. (−4/−5) isn't settled, and came out 8.27 eV above the valence-band top and 0.25 eV below the conduction-band bottom.", "Counting from the valence-band top, the study from r²SCAN's energies, in HSE06's gap of 6.6 eV, has (+2/+1) at 0.66 eV; (+1/0) at 1.11 eV; (0/−1) at 1.24 eV; (−1/−3) at 6.12 eV; (−3/−4) at 6.64 eV. That puts (+2/+1) 5.97 eV, (+1/0) 5.53 eV, (0/−1) 5.40 eV, (−1/−3) 0.52 eV and (−3/−4) 0.00 eV below HSE06's conduction-band bottom. Not all of that study's levels are settled.", "At a charge of −1, it has 4 O at 2.28 to 2.37 Å and 4 F at 2.53 to 2.60 Å, where Y had 4 O at 2.26 Å and 4 F at 2.43 Å. At a charge of +1, it has 3 O at 2.13 to 2.27 Å and 4 F at 2.24 to 2.58 Å, where Y had 4 O at 2.26 Å and 4 F at 2.43 Å (of which 1 O is now 2.70 Å away), and lies 0.4 Å off the site, and one O atom has moved 1.3 Å off its site, and two O have formed a bond of 1.46 Å. At a charge of −3, it has 3 O at 2.46 to 2.49 Å and 3 F at 2.76 to 2.83 Å, where Y had 4 O at 2.26 Å and 4 F at 2.43 Å (of which 1 O is now 3.56 Å away and 1 F is now 3.08 Å away), and lies 0.4 Å off the site, and one O atom has moved 1.7 Å away from the defect's site. At a charge of +2, with one unpaired electron and 94% of the atoms' spin on two O, it has 4 F at 2.20 to 2.55 Å and 4 O at 2.23 to 2.71 Å, where Y had 4 O at 2.26 Å and 4 F at 2.43 Å, and lies 0.5 Å off the site, and one O atom has moved 1.3 Å off its site, and two O have formed a bond of 1.28 Å. At a charge of −4, with one unpaired electron and 40% of the atoms' spin on two Y, it has 3 O at 2.47 to 2.60 Å and 3 F at 2.79 to 2.90 Å, where Y had 4 O at 2.26 Å and 4 F at 2.43 Å (of which 1 O is now 3.37 Å away and 1 F is now 3.17 Å away), and lies 0.5 Å off the site, and one O atom has moved 1.6 Å away from the defect's site.", "The defect's own relaxation in DD-RSH-CAM gained 2.85 eV at +3, 0.18 eV at +2, 0.05 eV at +1, 0.15 eV at 0, 0.00 eV at −1, 0.04 eV at −2, 0.04 eV at −3, 0.05 eV at −4 and 0.07 eV at −5.", "The following capture's numbers are only for information, and aren't settled, since one of its two states isn't counted as stable. At a charge of 0 the defect can capture an electron from the conduction-band bottom, which frees 5.94 eV. The atoms then move, by 3.0 amu^½ Å in mass-weighted distance, and give 1.49 eV to phonons, so the emission peaks at 4.45 eV. Of that relaxation, 0.43 eV is the correction for the cell's size, mostly for the ions' polarisation beyond it. The motion and its forces are only those within the cell. By the forces that set off that motion, the phonons' mean energy is 45 meV, and so the Huang–Rhys factor is 33. That makes the band 0.61 eV wide at half its height in the cold, and 0.73 eV at 300 K. The two states' parabolas cross 3.3 eV up, which is the classical barrier to capture without light. Any error in DD-RSH-CAM's gap passes into these energies. This capture is at the level (0/−1), 2.59 eV above the valence-band top and 5.94 eV below the conduction-band bottom. That isn't among the levels above, since the state at a charge of 0 misses being stable by 0.10 eV where it comes nearest. In that state, with one unpaired electron and 83% of the atoms' spin on one O, it has 4 O at 2.26 to 2.54 Å and 4 F at 2.38 to 2.55 Å, where Y had 4 O at 2.26 Å and 4 F at 2.43 Å.", "That near the conduction-band bottom, and at so high a charge, (−4/−5) may not lie in the gap at all, given the error of the correction for the cell's size. At a charge of −5 the correction for the cell's size is 3.8 eV. It takes the charge as a point, and hasn't been tested here at so high a charge, so what rests on that state is less sure than usual.", "In the study in r²SCAN, the last electron at a charge of −3 is bound hardly more deeply, if at all, than one that traps itself in the perfect crystal, which gains perhaps 0.66 eV with its self-interaction avoided. So it may belong or pass to the host, and that charge may not be stable. In our tests on oxides of Zn, Cd or main-group metals, DD-RSH-CAM's gap was usually wider than the measured one, in nine of them by 0.7 eV on average. So this gap may be too wide, and levels may lie nearer one edge or both than is given.", "The search can miss holes that are trapped on separate anions, and the hybrid was given a further start for them only where its notes say so, on one choice of atoms. So a state with several holes may lie lower than any here, by some tenths of an eV or more, which would move or add levels on the valence band's side."]}, "run_times": ["HSE06 single point, with a search for lower states, in our DFT code, 2 runs (66 atoms): 98 to 251 s each on 8 vCPUs (AMD EPYC).", "HSE06 relaxation, with a search for lower states, in our DFT code, 13 runs (66 atoms): 174 to 3,999 s each on 8 vCPUs (AMD EPYC, Intel Xeon).", "HSE06 band edges of the host in our DFT code (6 atoms): 12 s on 16 vCPUs (AMD EPYC).", "HSE06 relaxation of the host's own cell in our DFT code (6 atoms): 43 s on 8 vCPUs (AMD EPYC).", "HSE06 band edges of the host in our DFT code (6 atoms): 22 s on 8 vCPUs (AMD EPYC).", "DD-RSH-CAM single point, with a search for lower states, in our DFT code, 2 runs (66 atoms): 200 to 415 s each on 8 vCPUs (AMD EPYC, Intel Xeon).", "DD-RSH-CAM relaxation, with a search for lower states, in our DFT code, 13 runs (66 atoms): 368 to 6,920 s each on 8 vCPUs (AMD EPYC, Intel Xeon).", "DD-RSH-CAM band edges of the host in our DFT code (6 atoms): 27 s on 16 vCPUs (AMD EPYC).", "DD-RSH-CAM relaxation of the host's own cell in our DFT code (6 atoms): 59 s on 8 vCPUs (AMD EPYC).", "DD-RSH-CAM band edges of the host in our DFT code (6 atoms): 104 s on 8 vCPUs (Intel Xeon).", "HSE06 single point of a reference in our DFT code, 2 runs (2 atoms): 32 to 36 s each on 8 vCPUs (AMD EPYC).", "r²SCAN single point, with a search for lower states, in our DFT code, 7 runs (66 atoms): 31 to 102 s each on 8 vCPUs (AMD EPYC, Intel Xeon).", "r²SCAN single point of a reference in our DFT code, 2 runs (2 atoms): 6 to 7 s each on 8 vCPUs (AMD EPYC, Intel Xeon).", "G₀W₀ of the host in our DFT code (6 atoms): 42 s on 16 vCPUs (AMD EPYC).", "G₀W₀ of a doped supercell in our DFT code, 3 runs (66 atoms): 49 to 509 s each on 16 vCPUs (AMD EPYC, Intel Xeon)."]}